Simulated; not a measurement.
{"formula": "Y3TaO7", "space_group": "Cmcm", "property": "point defect", "of": {"defect": "O vacancy", "site": ["O", "16h", 0.1968, 0.3754, 0.532]}, "method": {"name": "HSE06 supercell at one k-point, with the atoms held where r²SCAN left them after a search in PBEsol, and corrected for its size", "program": "VASP 6.6.1, with our DFT code for the band gap and the permittivities, and pydefect 0.10.1 for the correction", "known_error": "Seven anion vacancies' levels were 0.5 eV from measured ones on average."}, "notes": ["Only the nearest neighbours are listed, so longer bonds may be left out.", "The remaining notes are on the crystal's structure and ground state.", "In a wide-gap oxide of Ti, V, Nb, Ta, Mo or W, the gap in r²SCAN is typically 0 to 15% below the measured edge of absorption, by our tests.", "With spin–orbit coupling a gap in r²SCAN is usually too narrow, so it needn't be nearer the real one than the gap without."], "caution": "Some of these results are doubtful; see the notes after them.", "values": {"host_band_gap_eV": 5.12, "stable_charges": [2, 0, -1, -2], "transition_levels": [{"charges": "+2/0", "above_valence_band_eV": 3.95, "below_conduction_band_eV": 1.17}, {"charges": "0/-1", "above_valence_band_eV": 4.12, "below_conduction_band_eV": 1.01}, {"charges": "-1/-2", "above_valence_band_eV": 4.22, "below_conduction_band_eV": 0.9}]}, "structure": {"cell": {"a": 7.405, "b": 10.488, "c": 7.466}, "sites": [["Y", "4a", 0, 0, 0], ["Y", "8g", 0.2329, 0.267, 0.25], ["Ta", "4b", 0, 0.5, 0], ["O", "4c", 0, 0.138, 0.25], ["O", "4c", 0, 0.4342, 0.25], ["O", "4c", 0, 0.8709, 0.25], ["O", "16h", 0.1968, 0.3754, 0.532]], "relaxed_in": "r²SCAN", "starting_structure": "a calculated one from the Materials Project"}, "ground_state": {"method": "r²SCAN", "program": "our DFT code", "energy_above_hull_meV_per_atom": 0, "magnetic_order": "none"}, "notes_on_the_results": {"notes": ["The perfect crystal gains by a distortion that a defect or a carrier set off in another calculation, so it is probably unstable at 0 K, and these numbers are for the undistorted form.", "Charges from +2 to −2 were calculated, in a supercell of 66 atoms whose images lie 9.8 Å apart. There, at one mean-value k-point, away from Γ, VASP relaxed 15 defect structures with PBEsol, and then, with r²SCAN, the best at each charge that the defect held. A relaxation stops, often at its first step in the second functional, once it is predicted to gain under 4 meV more in the first or 8 meV in the second, and that gain is counted. One that runs out of steps may have up to 50 meV left. The size correction (after Kumagai and Oba) uses a static permittivity taken as 22 to over 200 by axis. In our DFT code's perturbation theory with r²SCAN a polar vibration is imaginary, at 39i cm⁻¹, so the crystal has no static permittivity of its own, and that vibration is taken as real and very soft. Of three sites it is on the one that is lowest at a charge of +2, by 1.46 and 2.02 eV in PBEsol. Its other charges were started only there, and on another site its levels may differ. Of the four sites that O has, only three were calculated.", "VASP then ran HSE06 on five of the defect's structures and on the perfect cell, with the atoms held. Those are the states that were stable in r²SCAN or might become so, and the hybrid hasn't tested any other charge. The valence-band top is the perfect cell's highest level, moved by r²SCAN's step from its k-point to the true top, and the gap of 5.1 eV is HSE06's by our DFT code. These values leave out spin–orbit coupling, which narrows the ground state's gap by 0.10 eV.", "As the Fermi level rises through the gap, the defect's charge goes from +2 to 0, then −1, then −2. (+2/0) lies 3.95 eV above the valence-band top and 1.17 eV below the conduction-band bottom. It takes more than one electron at once (negative U), and there the charge +1 lies 0.13 eV higher. (0/−1) lies 4.12 eV above the valence-band top and 1.01 eV below the conduction-band bottom. (−1/−2) lies 4.22 eV above the valence-band top and 0.90 eV below the conduction-band bottom.", "Counting from the valence-band top, the study from r²SCAN's energies, in the same gap, has (+2/0) at 3.92 eV; (0/−1) at 4.09 eV; (−1/−2) at 4.20 eV.", "At a charge of +2, one O atom nearby moves 1.6 Å, to lie between two empty sites, and then has 1 Ta at 1.87 Å and 1 Y at 2.45 Å. At a charge of 0, one O atom nearby moves 1.6 Å, to lie between two empty sites, and then has 1 Ta at 1.97 Å and 2 Y at 2.42 to 2.53 Å. At a charge of −1, with one unpaired electron and 55% of the atoms' spin on one Ta, its nearest Ta (at first 1.97 Å away) moves about 0.05 Å inwards, and its nearest Y (at first 2.27 Å away) moves by under 0.05 Å on average. At a charge of −2, its nearest Ta (at first 1.97 Å away) moves about 0.2 Å inwards, and its nearest Y (at first 2.27 Å away) moves about 0.15 Å inwards.", "The charge −1 is stable by only 0.05 eV, which is within this method's error, so it may not be stable at all. In such a compound of Ta, HSE06's gap may be too wide as well as too narrow, and the levels' depths err with it.", "Another form of this crystal is 3 meV per atom lower, so this one may be unstable to a distortion that this supercell can't hold."]}, "run_times": {"this_property": ["Our DFT code, r²SCAN single point (22 atoms, 36 k-points): 10 s on 4 vCPUs (AMD EPYC).", "Our DFT code, HSE06 single point with band energies (22 atoms, 3×3×3 k-mesh, bands at 3 k-points): 71 s on 16 vCPUs (AMD EPYC).", "Our DFT code, r²SCAN single point with band energies (22 atoms, 64 k-points, bands at 4 k-points): 17 s on 4 vCPUs (AMD EPYC).", "Our DFT code, r²SCAN DFPT Γ-point phonons, permittivity and Born charges with their ground state (22 atoms, 36 k-points, further k-points of its own for the field's response): 52 s on 16 vCPUs (AMD EPYC).", "pydefect, finite-size charge corrections, 20 runs: 2 to 5 s each on 4 vCPUs, summing to 65 s.", "Its runs, timed or not, include those on the perfect crystal, and the semilocal search for the defect's structures."]}}